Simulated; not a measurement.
{"formula": "Mg3Pd12Sn", "space_group": "P4/mmm", "property": "orbital make-up of the electronic states", "method": {"name": "r²SCAN, with Löwdin's projections of the states", "program": "our DFT code", "known_error": "In our tests on 61 crystals, our DFT code and VASP agreed within 0.05 eV on a centre and 1 point on a share nine times in ten, but another choice of orbitals often changes a share by 10 to 60% of itself, and typically moves a centre by 0.1 eV, or by 0.3 for an early metal's d and 0.7 for a metal's p."}, "notes": ["Our DFT code projects the states on free atoms' orbitals, made orthogonal by Löwdin's method, and our own script averages over energy, so counts and shares are approximate.", "A shell's centre is the mean energy of the middle 80% of its filled states, over all its element's atoms, and its marks are the means around their 10% and 90% points. Its count includes its share of the bonds, so a formally empty shell has one too.", "Energies are from the Fermi level, and states are counted down to −12 eV, or −17 for Sn 5s and Sn 5p. A shell may have gaps between its marks, so its centre is a mean and needn't be a level. Weight in a distant band can pull a mark far out, and the centre too.", "Densities of states are of both spins, and are converged to about 5%, except beside narrow peaks and in dips. Those at the Fermi level are averaged over about 0.1 eV, so beside a steep edge they take in its tail.", "The rest of the states lies in shells that aren't named, such as most elements' outer s, or in no orbital, as between the atoms. Most metals' empty p shells aren't projected on, so their neighbours' counts and shares take in part of that weight.", "These states are calculated without spin–orbit coupling, which would split Sn 5p."], "values": {"filled_shells": {"Pd 4d": {"electrons_per_atom": 9.4, "centre_eV": -2.58, "lower_mark_eV": -4.4, "upper_mark_eV": -0.8}, "Sn 5s": {"electrons_per_atom": 1.4, "centre_eV": -7.49, "lower_mark_eV": -9.5, "upper_mark_eV": -0.7}, "Sn 5p": {"electrons_per_atom": 2.4, "centre_eV": -4.24, "lower_mark_eV": -5.8, "upper_mark_eV": -1.3}}, "states_at_the_fermi_level_per_eV_per_atom": 0.78, "mean_states_per_eV_per_atom_in_ranges_from_the_fermi_level": {"−1.5 to 0 eV": 1.29, "−0.3 to 0 eV": 1.02, "0 to 0.3 eV": 0.6, "0 to 1.5 eV": 0.28}, "shares_at_the_fermi_level_percent": {"Pd 4d": 82, "Sn 5p": 2, "Sn 5s": 1, "the rest": 16}, "states_at_the_fermi_level_per_eV_per_atom_of_its_element": {"Pd 4d": 0.85, "Sn 5s": 0.12, "Sn 5p": 0.21}}, "structure": {"cell": {"a": 3.965, "c": 15.679}, "sites": [["Mg", "1a", 0, 0, 0], ["Mg", "2g", 0, 0, 0.2479], ["Pd", "1c", 0.5, 0.5, 0], ["Pd", "1d", 0.5, 0.5, 0.5], ["Pd", "2h", 0.5, 0.5, 0.2469], ["Pd", "4i", 0, 0.5, 0.1235], ["Pd", "4i", 0, 0.5, 0.3724], ["Sn", "1b", 0, 0, 0.5]], "relaxed_in": "r²SCAN", "starting_structure": "a calculated one from the Alexandria database"}, "ground_state": {"method": "r²SCAN", "program": "our DFT code", "energy_above_hull_meV_per_atom": 12, "magnetic_order": "none"}, "notes_on_the_results": {"notes": ["Within 1.5 eV of the Fermi level the density of states, per eV and atom and averaged over about 0.1 eV, is highest (2.40) at the lower end of that range. Within 1.5 eV of the Fermi level it is lowest (0.17) at +0.90 eV."]}, "run_times": {"this_property": ["Our DFT code, r²SCAN single point with density of states (16 atoms, 243 k-points, 1,445-point k-mesh for the density of states): 23 s on 16 vCPUs (AMD EPYC)."]}}